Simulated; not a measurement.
{"material": "amorphous SiO₂/largely crystalline HfO₂ with an oxide layer of 50% Al and 50% Dy, at 3.6×10¹⁴ cations/cm²", "family": "thinner and thicker dipole layers between amorphous silica and largely crystalline hafnia", "design": {"dopant": "Al", "codopant": "Dy", "share": 50, "cations": 4}, "added_cations_1e14_per_cm2": {"Al": 1.81, "Dy": 1.81}, "method": "Learned potentials made this structure. NEP89 quenched the two films, and PET-MAD relaxed them, and then, with every mass set to 25 u, melted the middle of the stack at 5000 K, held it at 3200 K for 4.5 ps, cooled it to 1400 K in 9 ps and then to 100 K, and relaxed it. r²SCAN in our DFT code at 500 eV (PAW, Γ point, dipole correction) then relaxed it for up to 12 steps, towards 0.12 eV/Å. Atoms tagged 0 stayed where the potentials put them, and those tagged 2 moved as one body. The undoped stacks' and crystalline oxides' values were calculated beforehand in our DFT code, with the same PAW files. A threshold shift is the vacuum step of a blank, which is the same stack with a layer of HfO₂, less this stack's. The learned potential is poor for open 4f shells, so it melted Y in place of Dy, and only the DFT relaxation tells the two apart. There Dy is trivalent, with its 4f electrons held in the core, so their levels are left out of the gap. The blank's layer has as many cations as this one. What HSE06 adds to the blank is taken from a blank with eight. No cell was tested for whether bonds still join the silica to the hafnia.", "check_against_measurements": "At this dose the method failed its check. With La, Al and Y, mean shifts from the blank were 0.165 V off, where predicting no shift gives 0.166, though the three came out in the measured order. From the stack with no layer, which wasn't the check's zero, they were 0.05 V off. The measured values were interpolated or scaled from other doses, and the other elements and quantities are unchecked at this one. Measured with Al alone, in other stacks: +40 mV for each 10¹⁴/cm² (Suarez-Segovia et al., IEEE Electron Device Letters), and +0.12 V for 0.56 nm of its oxide (Zheng et al., IEEE Transactions on Electron Devices, 2022). Measured with Dy alone, in other stacks: about −0.25 V from a 1 nm cap, of which an unknown share reached the interface (Van Elshocht et al., Journal of Vacuum Science and Technology B 27, 209, 2009).", "limits": "There is no silicon channel, gate metal or fixed charge, and the layer was put at the interface by hand. The potentials have no explicit long-range electrostatics. PET-MAD's energies favour large dipoles more than r²SCAN's do, so it probably exaggerates differences between layers. The slab's free faces can set its gap. The melt's height is fixed by an assumed volume for each oxide, which the added thickness mostly repeats.", "note": "This is one small glass. Its step scatters from glass to glass by 0.6 to 1.2 V, depending on the layer, so only the mean of many is a prediction. A state's shares are as our DFT code divides it among the atoms, and another division would give other shares.", "caution": "Some of these results are doubtful; see the notes after them.", "zero_of_the_shifts": "The blank only adds HfO₂ to HfO₂, which should shift nothing, yet its vacuum step lies 0.21 ± 0.05 V from that of the stack with no layer, for an unknown cause. So the zero of these shifts is unsure by about that much, and those from the blank were mostly more negative than the measured ones. This layer's mean shift is negative from the blank and positive from the stack with no layer, so the calculation doesn't show which way it moves a threshold.", "threshold_shift_of_all_cells_V": {"mean": -0.112, "standard_error": 0.088, "cells": 124, "mean_from_the_stack_with_no_layer": 0.103}, "r2SCAN": {"vacuum_step_hafnia_less_silica_eV": -2.427, "slab_gap_eV": 3.511, "highest_filled_state_shares": {"O": 0.96, "Si": 0.03, "Hf": 0.0, "Al": 0.0, "Dy": 0.01}, "lowest_empty_state_shares": {"O": 0.42, "Si": 0.0, "Hf": 0.58, "Al": 0.0, "Dy": 0.0}, "threshold_shift_V": 1.155, "largest_force_left_eV_per_angstrom": 0.067, "dopants": {"Al": {"effective_coordination_number": 3.91, "oxygen_bond_angstrom": 1.754, "share_of_its_oxygens_on_Si": 0.71, "share_of_its_oxygens_on_Hf": 0.29}, "Dy": {"effective_coordination_number": 4.46, "oxygen_bond_angstrom": 2.238, "share_of_its_oxygens_on_Si": 1.0, "share_of_its_oxygens_on_Hf": 0.2}}, "Si_O_Si_bridges": 38, "oxygens_on_one_Si": 20, "O_O_bonds": 0}, "structure_from_the_learned_potentials": {"cell_angstrom": [10.5, 10.5, 28.0], "elements": "O Si O O O Si Si Si Si O O Si O O O O Si O O O O O O Si O Si O O O O O Si O O O O Si O O Si O O Si O Si Si O O O Si Si Si Si O Si Si O Si O O O Si Si O O O O O O O O O O Hf O O O Hf Hf Hf O O O Hf O O O O Hf Hf Hf Hf O Hf Hf O O O O O Hf Hf O O O Hf Hf Hf O O O O O O O Hf O O O O O O O Hf O O Hf Hf Hf O O Hf O O O O Hf O O O O O O Hf Al O O O O Al O Dy Dy O", "tags": "1001110111111100000110001101011101111010101110000101000111010000011100012222111221212111111121221122212122212222111211122112121221112211221122121111111111", "positions_angstrom": [[8.43, 3.265, 15.514], [4.524, 10.298, 6.012], [1.972, 4.996, 6.558], [3.256, 0.1, 9.878], [0.674, 3.154, 12.44], [6.82, 3.278, 15.255], [3.104, 3.962, 7.128], [1.497, 4.598, 12.505], [5.276, 7.592, 10.891], [1.166, 9.023, 9.908], [8.75, 4.119, 18.974], [3.783, 9.242, 12.971], [1.062, 0.952, 11.122], [7.582, 2.329, 9.684], [4.598, 0.019, 7.65], [3.506, 0.895, 5.349], [0.924, 6.164, 7.023], [7.426, 4.479, 6.405], [9.435, 8.549, 8.722], [2.394, 4.951, 11.202], [8.631, 6.863, 13.071], [1.912, 10.171, 6.953], [0.801, 6.593, 8.592], [9.848, 1.529, 6.356], [3.314, 8.759, 14.481], [9.396, 7.189, 16.62], [3.828, 8.836, 5.788], [0.035, 5.39, 12.519], [4.62, 3.964, 6.461], [0.53, 0.783, 13.701], [4.634, 6.204, 10.331], [0.156, 7.815, 9.49], [3.237, 8.404, 8.306], [0.716, 7.781, 13.37], [8.742, 8.396, 15.904], [5.74, 2.067, 15.546], [1.944, 10.16, 10.719], [7.57, 10.186, 7.605], [1.84, 6.047, 18.772], [2.565, 8.672, 6.832], [2.469, 9.658, 12.162], [9.697, 3.078, 6.763], [7.765, 1.187, 10.807], [6.8, 7.641, 11.45], [7.659, 8.184, 12.728], [2.15, 1.126, 6.232], [9.974, 0.565, 7.669], [9.91, 5.659, 6.639], [6.497, 2.114, 6.992], [3.765, 4.78, 10.202], [7.138, 0.727, 6.422], [10.145, 6.987, 12.471], [8.919, 4.444, 7.111], [8.658, 4.427, 8.729], [4.135, 9.626, 8.935], [7.385, 3.93, 9.6], [5.226, 8.812, 9.802], [1.386, 1.673, 12.568], [6.092, 4.233, 8.607], [4.402, 7.997, 12.2], [2.488, 2.455, 7.128], [8.942, 10.105, 8.487], [6.124, 3.7, 7.064], [1.508, 7.546, 6.349], [8.492, 1.073, 5.577], [7.542, 4.498, 11.085], [8.618, 0.071, 9.997], [10.133, 7.244, 10.89], [3.309, 4.565, 8.593], [6.03, 0.002, 5.476], [0.724, 1.404, 5.499], [4.551, 3.562, 10.874], [3.552, 2.674, 20.833], [5.303, 3.791, 21.115], [0.056, 5.201, 20.633], [5.296, 5.162, 22.584], [5.207, 6.499, 18.27], [6.905, 0.019, 18.469], [3.34, 7.191, 18.139], [7.055, 1.208, 22.224], [7.053, 10.451, 20.642], [7.62, 1.802, 17.986], [1.802, 10.412, 22.596], [6.726, 5.281, 18.411], [7.05, 7.925, 20.825], [5.3, 9.295, 19.096], [2.122, 4.911, 13.965], [4.714, 10.472, 13.502], [3.481, 10.395, 18.538], [4.834, 2.904, 17.238], [10.404, 5.726, 18.688], [1.259, 1.031, 15.891], [3.541, 5.202, 20.633], [9.202, 2.78, 17.3], [8.806, 3.79, 21.118], [8.799, 5.165, 22.585], [3.728, 9.019, 17.051], [0.292, 4.233, 17.495], [8.808, 10.412, 22.594], [5.303, 10.413, 22.598], [5.3, 9.043, 21.125], [1.662, 4.635, 15.938], [3.55, 10.45, 20.641], [6.355, 0.873, 11.467], [0.055, 2.675, 20.835], [3.546, 6.453, 22.218], [1.803, 3.792, 21.121], [0.168, 9.796, 18.248], [0.054, 10.452, 20.637], [0.049, 7.926, 20.828], [5.306, 2.355, 22.644], [1.795, 7.605, 22.648], [3.2, 3.844, 16.829], [4.975, 1.179, 18.229], [0.898, 9.436, 16.185], [3.554, 1.206, 22.224], [3.296, 1.015, 15.992], [6.432, 9.929, 16.485], [10.301, 7.695, 17.929], [1.806, 2.355, 22.651], [5.301, 7.602, 22.646], [8.716, 9.598, 18.902], [8.758, 1.7, 12.083], [7.048, 6.455, 22.214], [2.652, 6.615, 16.307], [7.046, 5.201, 20.629], [4.626, 10.164, 15.529], [8.801, 9.043, 21.121], [0.055, 1.204, 22.225], [2.9, 1.944, 12.926], [0.798, 2.868, 15.506], [1.565, 7.886, 15.154], [7.057, 2.676, 20.83], [8.796, 7.605, 22.645], [8.792, 9.332, 12.475], [1.745, 0.767, 18.051], [1.799, 9.043, 21.121], [3.548, 7.926, 20.834], [6.306, 4.28, 16.53], [1.977, 8.889, 19.017], [1.8, 5.163, 22.595], [8.804, 2.356, 22.651], [10.048, 0.977, 17.145], [0.049, 6.457, 22.218], [7.652, 9.537, 15.234], [6.65, 3.617, 13.688], [6.77, 8.616, 14.008], [8.453, 6.144, 17.453], [0.065, 6.409, 15.748], [9.27, 0.363, 13.22], [8.435, 0.455, 14.703], [5.02, 2.226, 12.46], [8.686, 3.914, 12.707], [5.464, 3.821, 18.95]]}, "structure_after_r2SCAN": {"cell_angstrom": [10.5, 10.5, 28.0], "elements": "O Si O O O Si Si Si Si O O Si O O O O Si O O O O O O Si O Si O O O O O Si O O O O Si O O Si O O Si O Si Si O O O Si Si Si Si O Si Si O Si O O O Si Si O O O O O O O O O O Hf O O O Hf Hf Hf O O O Hf O O O O Hf Hf Hf Hf O Hf Hf O O O O O Hf Hf O O O Hf Hf Hf O O O O O O O Hf O O O O O O O Hf O O Hf Hf Hf O O Hf O O O O Hf O O O O O O Hf Al O O O O Al O Dy Dy O", "tags": "1001110111111100000110001101011101111010101110000101000111010000011100012222111221212111111121221122212122212222111211122112121221112211221122121111111111", "positions_angstrom": [[8.25, 3.087, 15.267], [4.524, 10.298, 6.012], [1.972, 4.996, 6.558], [3.273, 0.065, 9.932], [0.572, 3.058, 12.383], [6.624, 3.026, 15.052], [3.104, 3.962, 7.128], [1.387, 4.503, 12.434], [5.229, 7.505, 10.762], [1.154, 9.011, 9.809], [8.496, 3.84, 18.724], [3.629, 9.077, 12.822], [1.023, 0.928, 11.044], [7.555, 2.32, 9.66], [4.598, 0.019, 7.65], [3.506, 0.895, 5.349], [0.924, 6.164, 7.023], [7.426, 4.479, 6.405], [9.435, 8.549, 8.722], [2.312, 4.896, 11.167], [8.532, 6.754, 13.001], [1.912, 10.171, 6.953], [0.801, 6.593, 8.592], [9.848, 1.529, 6.356], [3.214, 8.521, 14.315], [9.219, 6.984, 16.442], [3.828, 8.836, 5.788], [-0.08, 5.28, 12.425], [4.62, 3.964, 6.461], [0.36, 0.643, 13.605], [4.604, 6.107, 10.255], [0.137, 7.799, 9.466], [3.237, 8.404, 8.306], [0.605, 7.64, 13.332], [8.647, 8.236, 15.725], [5.578, 1.779, 15.328], [1.888, 10.128, 10.659], [7.57, 10.186, 7.605], [1.612, 5.765, 18.489], [2.565, 8.672, 6.832], [2.284, 9.531, 12.107], [9.697, 3.078, 6.763], [7.687, 1.15, 10.752], [6.734, 7.508, 11.348], [7.549, 8.054, 12.633], [2.15, 1.126, 6.232], [9.974, 0.565, 7.669], [9.91, 5.659, 6.639], [6.497, 2.114, 6.992], [3.706, 4.717, 10.19], [7.138, 0.727, 6.422], [10.047, 6.872, 12.404], [8.919, 4.444, 7.111], [8.658, 4.427, 8.729], [4.135, 9.626, 8.935], [7.381, 3.923, 9.584], [5.249, 8.767, 9.727], [1.255, 1.573, 12.537], [6.092, 4.233, 8.607], [4.278, 7.891, 12.016], [2.488, 2.455, 7.128], [8.942, 10.105, 8.487], [6.124, 3.7, 7.064], [1.508, 7.546, 6.349], [8.492, 1.073, 5.577], [7.512, 4.476, 11.075], [8.61, 0.061, 9.993], [10.097, 7.226, 10.856], [3.309, 4.565, 8.593], [6.03, 0.002, 5.476], [0.724, 1.404, 5.499], [4.435, 3.468, 10.864], [3.309, 2.368, 20.588], [5.059, 3.485, 20.869], [-0.188, 4.895, 20.387], [5.052, 4.856, 22.338], [5.029, 6.214, 18.104], [6.668, -0.239, 18.286], [3.191, 6.942, 18.001], [6.812, 0.902, 21.978], [6.809, 10.145, 20.397], [7.409, 1.52, 17.708], [1.558, 10.105, 22.35], [6.528, 4.98, 18.183], [6.806, 7.619, 20.58], [5.041, 8.97, 18.856], [1.982, 4.802, 13.909], [4.554, 10.302, 13.361], [3.264, 10.152, 18.267], [4.659, 2.556, 17.05], [10.182, 5.463, 18.452], [1.147, 0.845, 15.784], [3.297, 4.896, 20.387], [8.981, 2.518, 17.053], [8.562, 3.483, 20.872], [8.555, 4.858, 22.339], [3.54, 8.719, 16.828], [0.079, 3.927, 17.319], [8.564, 10.106, 22.349], [5.059, 10.106, 22.352], [5.056, 8.736, 20.879], [1.535, 4.424, 15.869], [3.306, 10.144, 20.395], [6.263, 0.784, 11.347], [-0.189, 2.368, 20.59], [3.302, 6.147, 21.973], [1.559, 3.486, 20.876], [-0.052, 9.566, 18.042], [-0.19, 10.146, 20.391], [-0.195, 7.62, 20.582], [5.063, 2.048, 22.398], [1.551, 7.299, 22.402], [3.032, 3.53, 16.726], [4.827, 0.923, 18.21], [0.796, 9.24, 16.038], [3.31, 0.899, 21.978], [3.232, 0.728, 16.081], [6.263, 9.637, 16.333], [10.067, 7.472, 17.787], [1.562, 2.048, 22.406], [5.057, 7.296, 22.4], [8.489, 9.355, 18.682], [8.635, 1.633, 12.066], [6.804, 6.149, 21.968], [2.571, 6.35, 16.163], [6.802, 4.894, 20.383], [4.509, 9.884, 15.356], [8.557, 8.736, 20.875], [-0.189, 0.897, 21.979], [2.753, 1.794, 12.998], [0.71, 2.658, 15.325], [1.497, 7.669, 15.07], [6.813, 2.369, 20.585], [8.552, 7.298, 22.399], [8.651, 9.231, 12.429], [1.508, 0.567, 17.959], [1.555, 8.736, 20.876], [3.304, 7.619, 20.588], [6.106, 3.983, 16.337], [1.774, 8.633, 18.779], [1.556, 4.856, 22.349], [8.56, 2.049, 22.405], [9.887, 0.752, 16.913], [-0.195, 6.15, 21.972], [7.519, 9.361, 15.094], [6.435, 3.423, 13.512], [6.608, 8.444, 13.895], [8.246, 5.916, 17.216], [-0.06, 6.194, 15.656], [9.107, 0.266, 13.159], [8.213, 0.335, 14.612], [4.883, 2.059, 12.38], [8.582, 3.807, 12.703], [5.251, 3.54, 18.73]]}, "notes_on_the_results": {"known_limit": "Where our DFT code holds a lanthanide's 4f shell in the core, it uses pslibrary's PAW files with an added f projector. That projector was set by agreement with VASP, so a repeat in VASP isn't wholly independent. "}, "run_times": ["melt and quench of 2 cells with the learned potential PET-MAD, 64 runs (154 atoms): 1,965 to 4,939 s each on 4 vCPUs (AMD EPYC, Intel Xeon).", "r²SCAN relaxation in our DFT code, 126 runs (154 atoms): 100 to 594 s each on 16 vCPUs (AMD EPYC, Intel Xeon).", "HSE06 single point in our DFT code, 4 runs (154 atoms): 413 to 609 s each on 16 vCPUs (AMD EPYC)."]}